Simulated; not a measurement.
{"formula": "Fr4CdBi2", "space_group": "R-3m", "property": "orbital make-up of the electronic states", "method": {"name": "r²SCAN+rVV10, with Löwdin's projections of the states", "program": "our DFT code", "known_error": "In our tests on 61 crystals, our DFT code and VASP agreed within 0.05 eV on a centre and 1 point on a share nine times in ten, but another choice of orbitals often changes a share by 10 to 60% of itself, and typically moves a centre by 0.1 eV, or by 0.3 for an early metal's d and 0.7 for a metal's p."}, "notes": ["Our DFT code projects the states on free atoms' orbitals, made orthogonal by Löwdin's method, and our own script averages over energy, so counts and shares are approximate.", "A shell's centre is the mean energy of the middle 80% of its filled states, over all its element's atoms, and its marks are the means around their 10% and 90% points. Its count includes its share of the bonds, so a formally empty shell has one too.", "In our tests against measurement (in arXiv:1505.05245 and arXiv:2007.11150), r²SCAN put the d states of Zn and Cd 1.6 to 3.2 eV too high.", "Energies are from the valence-band top, and states are counted down to −17 eV. A shell may have gaps between its marks, so its centre is a mean and needn't be a level. Weight in a distant band can pull a mark far out, and the centre too.", "The shares of the highest filled and the lowest empty state are means over any states that are degenerate with them. Those within 0.3 eV can differ, since a flatter band nearby can outweigh that state.", "These states are calculated without spin–orbit coupling, which would split Bi 6p, and could mix or swap the make-up of the band edges.", "The remaining notes are on the crystal's structure and ground state.", "Nearly all the compounds of Fr from which the hull is built are copies of like elements' compounds, so a missing competing phase is likelier than usual.", "The ground state's two gaps alone don't show whether spin–orbit coupling has inverted the bands.", "Without spin–orbit coupling, the gap in r²SCAN+rVV10 of a compound of Pb, Bi or Po can be far wider than the real one, as it is in PbTe and Bi₂Te₃.", "With spin–orbit coupling a gap in r²SCAN+rVV10 is usually too narrow, unless the bands are inverted, so it needn't be nearer the real one than the gap without."], "caution": "Some of these results are doubtful; see the notes after them.", "structure": {"cell": {"a": 6.665, "c": 31.821}, "sites": [["Fr", "6c", 0, 0, 0.2082], ["Fr", "6c", 0, 0, 0.3747], ["Cd", "3a", 0, 0, 0], ["Bi", "6c", 0, 0, 0.0858]], "relaxed_in": "r²SCAN+rVV10", "starting_structure": "a guess, made by putting other elements into another crystal's structure, with its cell estimated from like compounds, by learned potentials and a fit to DFT's volumes"}, "values": {"filled_shells": {"Cd 4d": {"electrons_per_atom": 10.0, "centre_eV": -8.74, "lower_mark_eV": -9.2, "upper_mark_eV": -8.3}, "Bi 6s": {"electrons_per_atom": 1.9, "centre_eV": -9.69, "lower_mark_eV": -10.4, "upper_mark_eV": -7.7}, "Bi 6p": {"electrons_per_atom": 4.5, "centre_eV": -0.73, "lower_mark_eV": -2.6, "upper_mark_eV": -0.2}}, "shares_within_0.3_eV_of_the_valence_band_top_percent": {"Bi 6p": 89, "Cd 4d": 1, "the rest": 11}, "shares_within_0.3_eV_of_the_conduction_band_bottom_percent": {"Bi 6p": 14, "Bi 6s": 13, "Cd 4d": 1, "the rest": 73}, "shares_of_the_highest_filled_state_percent": {"Bi 6p": 93, "Cd 4d": 1, "the rest": 6}, "shares_of_the_lowest_empty_state_percent": {"Bi 6s": 14, "Bi 6p": 7, "Cd 4d": 1, "the rest": 79}}, "ground_state": {"method": "r²SCAN+rVV10", "program": "our DFT code", "energy_above_hull_meV_per_atom": 0, "magnetic_order": "none"}, "notes_on_the_results": {"notes": ["The rest of the states lies in shells that aren't named, such as most elements' outer s, or in no orbital, as between the atoms. At the conduction-band bottom it is so large that the named shells are a poor description. Most metals' empty p shells aren't projected on, so their neighbours' counts and shares take in part of that weight."]}, "run_times": {"this_property": ["Our DFT code, r²SCAN+rVV10 single point with density of states (7 atoms, 5×5×5 k-mesh, 10×10×10 k-mesh for the density of states): 50 s on 16 vCPUs (Intel Xeon)."]}}